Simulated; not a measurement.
{"formula": "Mg4SnSe6", "space_group": "Cc", "property": "spin–orbit splittings at the band edges", "method": {"name": "r²SCAN with spin–orbit coupling", "program": "dft", "known_error": "In our tests on 11 semiconductors with no atom heavier than tellurium, r²SCAN's split-off energies were typically 5% under the measured ones (in Carrier and Wei, arXiv:cond-mat/0403409), while its gaps are usually too narrow, and its spin splittings have had only one test against measurement (Sakano et al., arXiv:1205.3005)."}, "notes": ["The bands, and so the gap, were made self-consistent with spin–orbit coupling, with no atom moved.", "Coordinates of k are in the reciprocal axes of the conventional cell.", "The remaining notes are on the crystal's structure and ground state.", "The gap in r²SCAN+rVV10 is typically 20 to 30% too narrow, by our tests."], "values": {"r²SCAN_gap_without_the_coupling_eV": 2.23, "r²SCAN_gap_with_the_coupling_eV": 2.16, "valence_top_at": "near k = (0.04, 0, 0)", "conduction_bottom_at": "Γ", "valence_spin_splitting_meV": 15, "valence_spin_splitting_coefficient_α_eV_Å": 0.37, "conduction_spin_splitting_meV": 0, "conduction_spin_splitting_coefficient_α_eV_Å": 0.09}, "structure": {"cell": {"a": 12.886, "b": 7.339, "c": 13.01, "beta": 108.16}, "sites": [["Mg", "4a", 0, 0.1007, 0], ["Mg", "4a", 0.1253, 0.1031, 0.7897], ["Mg", "4a", 0.152, 0.3814, 0.4848], ["Mg", "4a", 0.3499, 0.1494, 0.1223], ["Sn", "4a", 0.4153, 0.2772, 0.7435], ["Se", "4a", 0.0331, 0.2228, 0.5891], ["Se", "4a", 0.1172, 0.2661, 0.2883], ["Se", "4a", 0.1707, 0.266, 0.9825], ["Se", "4a", 0.3288, 0.0164, 0.8035], ["Se", "4a", 0.345, 0.2156, 0.5418], ["Se", "4a", 0.3928, 0.4018, 0.2919]], "relaxed_in": "r²SCAN+rVV10", "starting_structure": "a calculated one from the Alexandria database"}, "ground_state": {"method": "r²SCAN+rVV10", "program": "dft", "energy_above_hull_meV_per_atom": 100, "magnetic_order": "none"}, "notes_on_the_results": {"notes": ["Without the coupling, neither edge is a threefold level that lies clear of the other bands, so no split-off energy is given.", "Spins at the valence edge: the band's two branches lie 15 meV apart. The edge lies 0.021 Å⁻¹ from Γ, where time reversal makes them meet, and 2.9 meV higher than the band there. Near Γ they part by 2αk, with a linear coefficient α of 0.37 eV Å roughly along [3 0 2], 0.10 along [0 1 0], and next to nothing at right angles to both. The spins keep mostly to one axis, along [0 1 0]. Their component along it makes up 99% of their squared length, with each direction of k weighted by its splitting squared. But the spin–orbit field that splits the branches keeps less to one axis than the spins do, since they follow it more fully along some axes than along others. The field's share, which is the largest α² over the sum of α² along α's three principal axes, is 93%, and counts as the overall share. Rashba's pattern makes up 59% of the spins' squared length, with the same weights.", "Spins at the conduction edge: the band's two branches lie within 1 meV of each other. Near Γ they part by 2αk, with a linear coefficient α of 0.09 eV Å along [0 1 0], 0.06 roughly along [3 0 2], and next to nothing at right angles to both. The spins circle round the point at right angles to k, in Rashba's pattern. Their component along any one axis makes up at most 67% of their squared length, with each direction of k weighted by its splitting squared. Rashba's pattern makes up 91% of the spins' squared length, with the same weights."]}, "run_times": {"this_property": ["r²SCAN single point (22 atoms, 18 k-points): 14 s on 4 vCPUs (AMD EPYC).", "r²SCAN single point (22 atoms, 64 k-points): 22 s on 16 vCPUs (Intel Xeon).", "r²SCAN single point with band energies, 3 runs (22 atoms, 18 k-points): from 22 s (bands at 14 k-points) to 44 s (bands at 61 k-points) on 16 vCPUs (Intel Xeon), summing to 96 s.", "r²SCAN+SOC single point with band energies (22 atoms, 18 k-points, with a search for the band edges over many further k-points): 3.0 min on 16 vCPUs (Intel Xeon).", "Together these used 80 vCPU-minutes."]}}